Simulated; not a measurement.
{"material": "amorphous P₀.₇Hf₀.₃O₂.₃₅ on GaN", "family": "amorphous insulators on GaN and silicon carbide", "design": {"channel": "GaN", "host": "P", "guest": "Hf", "share": 0.3, "nitrogen": 0}, "what": "one periodic stack of amorphous P₀.₇Hf₀.₃O₂.₃₅ and GaN(0001), with two interfaces", "formula": "Ga120Hf10H18N120O89P24", "method": "Quenched from the melt with the learned potential PET-MAD, and partly relaxed in r²SCAN with the channel's inner planes held. The barriers use this stack's line-up, HSE06 edges for the channel, and dielectric-dependent PBE0 edges for the vibrating glass. The channel is two mirrored halves, whose backs are capped with hydrogen and face each other across a gap.", "check_against_measurements": {"summary": "Barriers for holes were compared with 18 photoemission values from three groups, mostly of simple oxides on GaN. A change of insulator within one group's values was 0.63 eV off, against 1.03 eV for predicting no change, but among the metal oxides alone it was hardly better than predicting no change. Barriers for electrons failed the same check (1.6 eV off, no better than no change), and oxynitrides, the interface's own dipole and the other properties are unchecked.", "properties": {"barrier for holes": {"bar": "missed, with an error in a change of 0.63 eV, where 0.5 was allowed and predicting no change gives 1.03", "least_change_taken_as_resolved": "0.65 eV"}}, "failed": {"barrier for electrons": "an error in a change of 1.63 eV, against a bar of 0.50 and 1.60 for predicting no change"}}, "known_limit": "Against 12 measured cases on GaN and SiC, ten of this method's conduction edges were within about 0.8 eV, as often high as low. MgO's was about 3 eV too low, and that of an oxide of Al and Ti 1.5 eV too high. So a change in the barrier for electrons between insulators was no better than predicting none.", "caveats": ["By our own rule, a cell is partly crystallised if its cations' strongest Bragg peak is over half a perfect crystal's. Glassy ones have 0.15 to 0.4 of it, and some lie between.", "The hybrid's gaps of these glasses can miss those of real films by about 2 eV either way. Silica's is 9.9 eV against a measured 8.9 (Afanas'ev and Stesmans, 2000), and MgO's barriers on GaN are 2.3 eV for holes and 0.1 for electrons, against a measured 1.2 and 2.8 (Supardan and colleagues, 2019)."], "quench_ps": 13.8, "partly_crystallised": false, "strongest_bragg_peak_of_the_cations": 0.189, "barriers_ev": {"electrons": 3.95, "holes": 1.804}, "r2scan_gap_at_one_k_point_ev": 1.405, "largest_force_left_ev_angstrom": 0.148, "structure_from_learned_potential": {"lattice_angstrom": [[9.567, 5.524, 0.0], [-9.567, 5.524, 0.0], [0.0, 0.0, 47.673]], "sites_fractional": [["Ga", 0.9958, 0.4955, 0.5902], ["Ga", 0.1701, 0.8304, 0.5869], ["Ga", 0.0012, 0.9993, 0.5866], ["Ga", 0.1667, 0.3317, 0.584], ["Ga", 0.333, 0.6609, 0.5883], ["Ga", 0.3352, 0.1667, 0.5915], ["Ga", 0.5085, 0.5029, 0.5894], ["Ga", 0.6685, 0.8294, 0.5881], ["Ga", 0.5027, 0.9974, 0.5888], ["Ga", 0.6656, 0.3227, 0.5919], ["Ga", 0.8346, 0.6659, 0.5852], ["Ga", 0.834, 0.1608, 0.5847], ["N", 0.1677, 0.6622, 0.5746], ["N", 0.336, 0.0016, 0.5764], ["N", 0.1698, 0.1653, 0.5745], ["N", 0.3386, 0.4977, 0.575], ["N", 0.5001, 0.8293, 0.5759], ["N", 0.5004, 0.3326, 0.5769], ["N", 0.6673, 0.6654, 0.5731], ["N", 0.8334, 0.9936, 0.5738], ["N", 0.6666, 0.1623, 0.5744], ["N", 0.8303, 0.4952, 0.5757], ["N", 0.0047, 0.8337, 0.5745], ["N", 0.9991, 0.3334, 0.5739], ["Ga", 0.1667, 0.6655, 0.534], ["Ga", 0.3342, 0.0013, 0.5347], ["Ga", 0.168, 0.1661, 0.5337], ["Ga", 0.3356, 0.5007, 0.5339], ["Ga", 0.5002, 0.8331, 0.5345], ["Ga", 0.5001, 0.3333, 0.5354], ["Ga", 0.666, 0.6662, 0.5332], ["Ga", 0.8329, 0.9985, 0.5332], ["Ga", 0.6659, 0.1669, 0.534], ["Ga", 0.8325, 0.4979, 0.5346], ["Ga", 0.0008, 0.8334, 0.5335], ["Ga", 0.9995, 0.3344, 0.5333], ["N", 0.0, 0.5, 0.5206], ["N", 0.1667, 0.8333, 0.5206], ["N", 0.0, 0.0, 0.5206], ["N", 0.1667, 0.3333, 0.5206], ["N", 0.3333, 0.6667, 0.5206], ["N", 0.3333, 0.1667, 0.5206], ["N", 0.5, 0.5, 0.5206], ["N", 0.6667, 0.8333, 0.5206], ["N", 0.5, 0.0, 0.5206], ["N", 0.6667, 0.3333, 0.5206], ["N", 0.8333, 0.6667, 0.5206], ["N", 0.8333, 0.1667, 0.5206], ["Ga", 0.0, 0.5, 0.4796], ["Ga", 0.1667, 0.8333, 0.4796], ["Ga", 0.0, 0.0, 0.4796], ["Ga", 0.1667, 0.3333, 0.4796], ["Ga", 0.3333, 0.6667, 0.4796], ["Ga", 0.3333, 0.1667, 0.4796], ["Ga", 0.5, 0.5, 0.4796], ["Ga", 0.6667, 0.8333, 0.4796], ["Ga", 0.5, 0.0, 0.4796], ["Ga", 0.6667, 0.3333, 0.4796], ["Ga", 0.8333, 0.6667, 0.4796], ["Ga", 0.8333, 0.1667, 0.4796], ["N", 0.1667, 0.6667, 0.4662], ["N", 0.3333, 1.0, 0.4662], ["N", 0.1667, 0.1667, 0.4662], ["N", 0.3333, 0.5, 0.4662], ["N", 0.5, 0.8333, 0.4662], ["N", 0.5, 0.3333, 0.4662], ["N", 0.6667, 0.6667, 0.4662], ["N", 0.8333, 1.0, 0.4662], ["N", 0.6667, 0.1667, 0.4662], ["N", 0.8333, 0.5, 0.4662], ["N", 0.0, 0.8333, 0.4662], ["N", 1.0, 0.3333, 0.4662], ["Ga", 0.1667, 0.6667, 0.4251], ["Ga", 0.3333, 1.0, 0.4251], ["Ga", 0.1667, 0.1667, 0.4251], ["Ga", 0.3333, 0.5, 0.4251], ["Ga", 0.5, 0.8333, 0.4251], ["Ga", 0.5, 0.3333, 0.4251], ["Ga", 0.6667, 0.6667, 0.4251], ["Ga", 0.8333, 1.0, 0.4251], ["Ga", 0.6667, 0.1667, 0.4251], ["Ga", 0.8333, 0.5, 0.4251], ["Ga", 0.0, 0.8333, 0.4251], ["Ga", 1.0, 0.3333, 0.4251], ["N", 0.0, 0.5, 0.4117], ["N", 0.1667, 0.8333, 0.4117], ["N", 0.0, 0.0, 0.4117], ["N", 0.1667, 0.3333, 0.4117], ["N", 0.3333, 0.6667, 0.4117], ["N", 0.3333, 0.1667, 0.4117], ["N", 0.5, 0.5, 0.4117], ["N", 0.6667, 0.8333, 0.4117], ["N", 0.5, 0.0, 0.4117], ["N", 0.6667, 0.3333, 0.4117], ["N", 0.8333, 0.6667, 0.4117], ["N", 0.8333, 0.1667, 0.4117], ["Ga", 0.0, 0.5, 0.3706], ["Ga", 0.1667, 0.8333, 0.3706], ["Ga", 0.0, 0.0, 0.3706], ["Ga", 0.1667, 0.3333, 0.3706], ["Ga", 0.3333, 0.6667, 0.3706], ["Ga", 0.3333, 0.1667, 0.3706], ["Ga", 0.5, 0.5, 0.3706], ["Ga", 0.6667, 0.8333, 0.3706], ["Ga", 0.5, 0.0, 0.3706], ["Ga", 0.6667, 0.3333, 0.3706], ["Ga", 0.8333, 0.6667, 0.3706], ["Ga", 0.8333, 0.1667, 0.3706], ["N", 0.1667, 0.6667, 0.3572], ["N", 0.3333, 1.0, 0.3572], ["N", 0.1667, 0.1667, 0.3572], ["N", 0.3333, 0.5, 0.3572], ["N", 0.5, 0.8333, 0.3572], ["N", 0.5, 0.3333, 0.3572], ["N", 0.6667, 0.6667, 0.3572], ["N", 0.8333, 1.0, 0.3572], ["N", 0.6667, 0.1667, 0.3572], ["N", 0.8333, 0.5, 0.3572], ["N", 0.0, 0.8333, 0.3572], ["N", 1.0, 0.3333, 0.3572], ["H", 0.3333, 1.0, 0.3358], ["H", 0.1667, 0.1667, 0.3358], ["H", 0.3333, 0.5, 0.3358], ["H", 0.5, 0.8333, 0.3358], ["H", 0.6667, 0.6667, 0.3358], ["H", 0.6667, 0.1667, 0.3358], ["H", 0.8333, 0.5, 0.3358], ["H", 0.0, 0.8333, 0.3358], ["H", 1.0, 0.3333, 0.3358], ["Ga", 0.9976, 0.499, 0.0018], ["Ga", 0.1659, 0.8288, 0.9993], ["Ga", 0.999, 0.9972, 0.9995], ["Ga", 0.1648, 0.3314, 0.0024], ["Ga", 0.3312, 0.6618, 0.0031], ["Ga", 0.3309, 0.1695, 0.9987], ["Ga", 0.4986, 0.4999, 0.0011], ["Ga", 0.665, 0.832, 0.9989], ["Ga", 0.4934, 0.989, 0.9968], ["Ga", 0.6657, 0.3322, 0.0007], ["Ga", 0.8319, 0.665, 0.003], ["Ga", 0.8281, 0.1613, 0.999], ["N", 0.1633, 0.6633, 0.0147], ["N", 0.3333, 0.0016, 0.011], ["N", 0.1644, 0.1632, 0.0139], ["N", 0.332, 0.4973, 0.0154], ["N", 0.4989, 0.8322, 0.0138], ["N", 0.4994, 0.3321, 0.0133], ["N", 0.6644, 0.6662, 0.0135], ["N", 0.8334, 0.9979, 0.0132], ["N", 0.6581, 0.1599, 0.0118], ["N", 0.8303, 0.4964, 0.0155], ["N", 0.0017, 0.8316, 0.0133], ["N", 0.9952, 0.3295, 0.0127], ["Ga", 0.166, 0.6665, 0.055], ["Ga", 0.3342, 0.0008, 0.0532], ["Ga", 0.1665, 0.1655, 0.0545], ["Ga", 0.3335, 0.4999, 0.0554], ["Ga", 0.5008, 0.8344, 0.0544], ["Ga", 0.4999, 0.3329, 0.0543], ["Ga", 0.6659, 0.6671, 0.0545], ["Ga", 0.8337, 0.9997, 0.0539], ["Ga", 0.665, 0.1651, 0.0536], ["Ga", 0.8328, 0.4992, 0.0554], ["Ga", 0.0012, 0.8339, 0.0544], ["Ga", 0.9989, 0.3324, 0.0543], ["N", 0.0, 0.5, 0.0679], ["N", 0.1667, 0.8333, 0.0679], ["N", 0.0, 0.0, 0.0679], ["N", 0.1667, 0.3333, 0.0679], ["N", 0.3333, 0.6667, 0.0679], ["N", 0.3333, 0.1667, 0.0679], ["N", 0.5, 0.5, 0.0679], ["N", 0.6667, 0.8333, 0.0679], ["N", 0.5, 0.0, 0.0679], ["N", 0.6667, 0.3333, 0.0679], ["N", 0.8333, 0.6667, 0.0679], ["N", 0.8333, 0.1667, 0.0679], ["Ga", 0.0, 0.5, 0.109], ["Ga", 0.1667, 0.8333, 0.109], ["Ga", 0.0, 0.0, 0.109], ["Ga", 0.1667, 0.3333, 0.109], ["Ga", 0.3333, 0.6667, 0.109], ["Ga", 0.3333, 0.1667, 0.109], ["Ga", 0.5, 0.5, 0.109], ["Ga", 0.6667, 0.8333, 0.109], ["Ga", 0.5, 0.0, 0.109], ["Ga", 0.6667, 0.3333, 0.109], ["Ga", 0.8333, 0.6667, 0.109], ["Ga", 0.8333, 0.1667, 0.109], ["N", 0.1667, 0.6667, 0.1224], ["N", 0.3333, 1.0, 0.1224], ["N", 0.1667, 0.1667, 0.1224], ["N", 0.3333, 0.5, 0.1224], ["N", 0.5, 0.8333, 0.1224], ["N", 0.5, 0.3333, 0.1224], ["N", 0.6667, 0.6667, 0.1224], ["N", 0.8333, 1.0, 0.1224], ["N", 0.6667, 0.1667, 0.1224], ["N", 0.8333, 0.5, 0.1224], ["N", 0.0, 0.8333, 0.1224], ["N", 1.0, 0.3333, 0.1224], ["Ga", 0.1667, 0.6667, 0.1634], ["Ga", 0.3333, 1.0, 0.1634], ["Ga", 0.1667, 0.1667, 0.1634], ["Ga", 0.3333, 0.5, 0.1634], ["Ga", 0.5, 0.8333, 0.1634], ["Ga", 0.5, 0.3333, 0.1634], ["Ga", 0.6667, 0.6667, 0.1634], ["Ga", 0.8333, 1.0, 0.1634], ["Ga", 0.6667, 0.1667, 0.1634], ["Ga", 0.8333, 0.5, 0.1634], ["Ga", 0.0, 0.8333, 0.1634], ["Ga", 1.0, 0.3333, 0.1634], ["N", 0.0, 0.5, 0.1769], ["N", 0.1667, 0.8333, 0.1769], ["N", 0.0, 0.0, 0.1769], ["N", 0.1667, 0.3333, 0.1769], ["N", 0.3333, 0.6667, 0.1769], ["N", 0.3333, 0.1667, 0.1769], ["N", 0.5, 0.5, 0.1769], ["N", 0.6667, 0.8333, 0.1769], ["N", 0.5, 0.0, 0.1769], ["N", 0.6667, 0.3333, 0.1769], ["N", 0.8333, 0.6667, 0.1769], ["N", 0.8333, 0.1667, 0.1769], ["Ga", 0.0, 0.5, 0.2179], ["Ga", 0.1667, 0.8333, 0.2179], ["Ga", 0.0, 0.0, 0.2179], ["Ga", 0.1667, 0.3333, 0.2179], ["Ga", 0.3333, 0.6667, 0.2179], ["Ga", 0.3333, 0.1667, 0.2179], ["Ga", 0.5, 0.5, 0.2179], ["Ga", 0.6667, 0.8333, 0.2179], ["Ga", 0.5, 0.0, 0.2179], ["Ga", 0.6667, 0.3333, 0.2179], ["Ga", 0.8333, 0.6667, 0.2179], ["Ga", 0.8333, 0.1667, 0.2179], ["N", 0.1667, 0.6667, 0.2313], ["N", 0.3333, 1.0, 0.2313], ["N", 0.1667, 0.1667, 0.2313], ["N", 0.3333, 0.5, 0.2313], ["N", 0.5, 0.8333, 0.2313], ["N", 0.5, 0.3333, 0.2313], ["N", 0.6667, 0.6667, 0.2313], ["N", 0.8333, 1.0, 0.2313], ["N", 0.6667, 0.1667, 0.2313], ["N", 0.8333, 0.5, 0.2313], ["N", 0.0, 0.8333, 0.2313], ["N", 1.0, 0.3333, 0.2313], ["H", 0.3333, 1.0, 0.2527], ["H", 0.1667, 0.1667, 0.2527], ["H", 0.3333, 0.5, 0.2527], ["H", 0.5, 0.8333, 0.2527], ["H", 0.6667, 0.6667, 0.2527], ["H", 0.6667, 0.1667, 0.2527], ["H", 0.8333, 0.5, 0.2527], ["H", 0.0, 0.8333, 0.2527], ["H", 1.0, 0.3333, 0.2527], ["O", 0.1222, 0.0298, 0.857], ["O", 0.3323, 0.1122, 0.7353], ["Hf", 0.5479, 0.0269, 0.8384], ["Hf", 0.03, 0.4907, 0.7906], ["O", 0.1944, 0.3431, 0.9643], ["O", 0.2951, 0.8948, 0.7826], ["O", 0.6628, 0.8438, 0.9614], ["O", 0.4045, 0.2335, 0.8799], ["O", 0.8274, 0.6801, 0.6234], ["P", 0.8347, 0.5112, 0.9545], ["O", 0.9386, 0.8196, 0.7617], ["O", 0.7348, 0.6304, 0.8858], ["O", 0.5665, 0.4399, 0.85], ["O", 0.482, 0.8298, 0.7721], ["O", 0.0697, 0.362, 0.812], ["P", 0.5477, 0.3161, 0.8663], ["O", 0.8301, 0.6391, 0.9646], ["O", 0.684, 0.8013, 0.6262], ["O", 0.3597, 0.0338, 0.829], ["O", 0.3187, 0.3745, 0.9204], ["P", 0.3141, 0.786, 0.9492], ["O", 0.6017, 0.311, 0.7755], ["P", 0.7856, 0.5345, 0.8932], ["O", 0.1233, 0.1008, 0.9161], ["O", 0.2823, 0.7346, 0.9195], ["O", 0.8291, 0.1277, 0.6235], ["O", 0.8509, 0.5314, 0.9217], ["O", 0.7354, 0.6936, 0.6681], ["O", 0.8158, 0.3295, 0.7992], ["O", 0.9608, 0.3033, 0.6606], ["O", 0.0157, 0.5633, 0.83], ["O", 0.113, 0.8928, 0.8136], ["O", 0.6546, 0.8063, 0.8067], ["P", 0.1191, 0.6914, 0.6443], ["O", 0.696, 0.1842, 0.6596], ["O", 0.2367, 0.6465, 0.7855], ["O", 0.4878, 0.6568, 0.8485], ["P", 0.9013, 0.6767, 0.7494], ["P", 0.2805, 0.1756, 0.7553], ["O", 0.6659, 0.378, 0.8912], ["P", 0.2685, 0.9893, 0.8039], ["O", 0.3509, 0.6274, 0.6262], ["P", 0.6809, 0.238, 0.7828], ["O", 0.1202, 0.2001, 0.6641], ["O", 0.9962, 0.1832, 0.8681], ["O", 0.6699, 0.5713, 0.8055], ["Hf", 0.9214, 0.9857, 0.7467], ["O", 0.2651, 0.1462, 0.6296], ["Hf", 0.6763, 0.6674, 0.841], ["O", 0.4532, 0.6761, 0.6762], ["O", 0.7006, 0.3747, 0.9616], ["O", 0.4622, 0.481, 0.9628], ["Hf", 0.2095, 0.2111, 0.8828], ["O", 0.2589, 0.4034, 0.8719], ["O", 0.8913, 0.1448, 0.7268], ["Hf", 0.9304, 0.1723, 0.8215], ["Hf", 0.932, 0.7928, 0.6852], ["Hf", 0.2617, 0.5247, 0.9013], ["O", 0.9111, 0.5701, 0.8732], ["P", 0.6008, 0.7828, 0.777], ["O", 0.5877, 0.0983, 0.7963], ["P", 0.9998, 0.9646, 0.9298], ["O", 0.2168, 0.4621, 0.6677], ["O", 0.9561, 0.6973, 0.7189], ["O", 0.7111, 0.8724, 0.7558], ["O", 0.2022, 0.8148, 0.962], ["O", 0.0238, 0.9907, 0.962], ["Hf", 0.7119, 0.9942, 0.9354], ["P", 0.5388, 0.7666, 0.8725], ["P", 0.8831, 0.2208, 0.7521], ["O", 0.5466, 0.2285, 0.6239], ["O", 0.2798, 0.1134, 0.788], ["P", 0.3279, 0.3511, 0.9521], ["O", 0.8887, 0.1342, 0.7776], ["O", 0.8715, 0.9816, 0.9224], ["O", 0.1475, 0.5817, 0.8744], ["O", 0.1357, 0.3372, 0.6221], ["O", 0.178, 0.822, 0.6259], ["P", 0.8253, 0.2416, 0.6405], ["O", 0.7951, 0.1607, 0.8999], ["O", 0.8966, 0.8021, 0.8407], ["O", 0.1031, 0.9682, 0.6673], ["O", 0.4677, 0.6811, 0.8992], ["O", 0.962, 0.6072, 0.7677], ["O", 0.9203, 0.3561, 0.8642], ["O", 0.4606, 0.928, 0.9557], ["O", 0.5648, 0.5381, 0.6281], ["O", 0.9654, 0.5062, 0.9631], ["O", 0.7452, 0.0888, 0.8368], ["P", 0.5314, 0.1156, 0.6457], ["O", 0.3701, 0.3327, 0.7618], ["P", 0.1112, 0.3277, 0.6527], ["O", 0.9942, 0.3734, 0.7545], ["O", 0.243, 0.7016, 0.6633], ["P", 0.0244, 0.9386, 0.8339], ["O", 0.0131, 0.6826, 0.6649], ["O", 0.0691, 0.5602, 0.6267], ["O", 0.9912, 0.836, 0.9193], ["O", 0.519, 0.6303, 0.7679], ["O", 0.1254, 0.1333, 0.7531], ["Hf", 0.576, 0.4814, 0.7717], ["P", 0.1276, 0.076, 0.6454], ["O", 0.0483, 0.3537, 0.9082], ["P", 0.6971, 0.6763, 0.6368], ["O", 0.6965, 0.8296, 0.8708], ["P", 0.0096, 0.5197, 0.8598], ["O", 0.437, 0.0848, 0.6692], ["O", 0.9903, 0.0298, 0.815], ["O", 0.7412, 0.582, 0.7465], ["O", 0.3356, 0.2196, 0.9603], ["O", 0.8302, 0.3529, 0.6211], ["O", 0.7333, 0.2086, 0.7533], ["O", 0.32, 0.6651, 0.965], ["O", 0.5167, 0.9919, 0.6274], ["O", 0.4046, 0.8272, 0.8207], ["P", 0.9372, 0.2544, 0.8879], ["O", 0.003, 0.0169, 0.6254], ["P", 0.3345, 0.6296, 0.6578], ["P", 0.3538, 0.7918, 0.7913], ["O", 0.9119, 0.9216, 0.7092], ["O", 0.7938, 0.1417, 0.9617], ["O", 0.5885, 0.2189, 0.8523], ["O", 0.5054, 0.8868, 0.8704]]}, "structure_after_r2scan": {"lattice_angstrom": [[9.567, 5.524, 0.0], [-9.567, 5.524, 0.0], [0.0, 0.0, 47.673]], "sites_fractional": [["Ga", 0.9958, 0.497, 0.591], ["Ga", 0.1709, 0.8319, 0.5874], ["Ga", 0.0022, 0.0008, 0.5871], ["Ga", 0.1675, 0.3342, 0.5841], ["Ga", 0.3339, 0.6631, 0.5887], ["Ga", 0.3351, 0.169, 0.5908], ["Ga", 0.5097, 0.5048, 0.5897], ["Ga", 0.669, 0.8315, 0.5882], ["Ga", 0.5034, 0.0001, 0.5892], ["Ga", 0.667, 0.3255, 0.5916], ["Ga", 0.8351, 0.668, 0.5853], ["Ga", 0.8353, 0.163, 0.5851], ["N", 0.1683, 0.6636, 0.575], ["N", 0.3367, 0.0035, 0.5764], ["N", 0.1695, 0.1673, 0.5744], ["N", 0.34, 0.5004, 0.5753], ["N", 0.5009, 0.8319, 0.5762], ["N", 0.5011, 0.3345, 0.5767], ["N", 0.6678, 0.6674, 0.5731], ["N", 0.8347, 0.9957, 0.574], ["N", 0.6678, 0.1641, 0.5745], ["N", 0.8313, 0.4975, 0.5758], ["N", 0.0058, 0.8356, 0.5747], ["N", 0.0, 0.3355, 0.574], ["Ga", 0.1667, 0.6657, 0.5343], ["Ga", 0.3342, 0.0013, 0.5348], ["Ga", 0.1677, 0.1663, 0.5337], ["Ga", 0.3359, 0.5012, 0.5341], ["Ga", 0.5002, 0.8335, 0.5346], ["Ga", 0.5002, 0.3338, 0.5353], ["Ga", 0.666, 0.6664, 0.5333], ["Ga", 0.8331, 0.9987, 0.5334], ["Ga", 0.666, 0.1669, 0.5341], ["Ga", 0.8328, 0.4984, 0.5347], ["Ga", 0.001, 0.8338, 0.5337], ["Ga", 0.9995, 0.3347, 0.5335], ["N", 0.0, 0.5, 0.5206], ["N", 0.1667, 0.8333, 0.5206], ["N", 0.0, 0.0, 0.5206], ["N", 0.1667, 0.3333, 0.5206], ["N", 0.3333, 0.6667, 0.5206], ["N", 0.3333, 0.1667, 0.5206], ["N", 0.5, 0.5, 0.5206], ["N", 0.6667, 0.8333, 0.5206], ["N", 0.5, 0.0, 0.5206], ["N", 0.6667, 0.3333, 0.5206], ["N", 0.8333, 0.6667, 0.5206], ["N", 0.8333, 0.1667, 0.5206], ["Ga", 0.0, 0.5, 0.4796], ["Ga", 0.1667, 0.8333, 0.4796], ["Ga", 0.0, 0.0, 0.4796], ["Ga", 0.1667, 0.3333, 0.4796], ["Ga", 0.3333, 0.6667, 0.4796], ["Ga", 0.3333, 0.1667, 0.4796], ["Ga", 0.5, 0.5, 0.4796], ["Ga", 0.6667, 0.8333, 0.4796], ["Ga", 0.5, 0.0, 0.4796], ["Ga", 0.6667, 0.3333, 0.4796], ["Ga", 0.8333, 0.6667, 0.4796], ["Ga", 0.8333, 0.1667, 0.4796], ["N", 0.1667, 0.6667, 0.4662], ["N", 0.3333, 1.0, 0.4662], ["N", 0.1667, 0.1667, 0.4662], ["N", 0.3333, 0.5, 0.4662], ["N", 0.5, 0.8333, 0.4662], ["N", 0.5, 0.3333, 0.4662], ["N", 0.6667, 0.6667, 0.4662], ["N", 0.8333, 1.0, 0.4662], ["N", 0.6667, 0.1667, 0.4662], ["N", 0.8333, 0.5, 0.4662], ["N", 0.0, 0.8333, 0.4662], ["N", 1.0, 0.3333, 0.4662], ["Ga", 0.1667, 0.6667, 0.4251], ["Ga", 0.3333, 1.0, 0.4251], ["Ga", 0.1667, 0.1667, 0.4251], ["Ga", 0.3333, 0.5, 0.4251], ["Ga", 0.5, 0.8333, 0.4251], ["Ga", 0.5, 0.3333, 0.4251], ["Ga", 0.6667, 0.6667, 0.4251], ["Ga", 0.8333, 1.0, 0.4251], ["Ga", 0.6667, 0.1667, 0.4251], ["Ga", 0.8333, 0.5, 0.4251], ["Ga", 0.0, 0.8333, 0.4251], ["Ga", 1.0, 0.3333, 0.4251], ["N", 0.0, 0.5, 0.4117], ["N", 0.1667, 0.8333, 0.4117], ["N", 0.0, 0.0, 0.4117], ["N", 0.1667, 0.3333, 0.4117], ["N", 0.3333, 0.6667, 0.4117], ["N", 0.3333, 0.1667, 0.4117], ["N", 0.5, 0.5, 0.4117], ["N", 0.6667, 0.8333, 0.4117], ["N", 0.5, 0.0, 0.4117], ["N", 0.6667, 0.3333, 0.4117], ["N", 0.8333, 0.6667, 0.4117], ["N", 0.8333, 0.1667, 0.4117], ["Ga", 0.0, 0.5, 0.3706], ["Ga", 0.1667, 0.8333, 0.3706], ["Ga", 0.0, 0.0, 0.3706], ["Ga", 0.1667, 0.3333, 0.3706], ["Ga", 0.3333, 0.6667, 0.3706], ["Ga", 0.3333, 0.1667, 0.3706], ["Ga", 0.5, 0.5, 0.3706], ["Ga", 0.6667, 0.8333, 0.3706], ["Ga", 0.5, 0.0, 0.3706], ["Ga", 0.6667, 0.3333, 0.3706], ["Ga", 0.8333, 0.6667, 0.3706], ["Ga", 0.8333, 0.1667, 0.3706], ["N", 0.1667, 0.6667, 0.3572], ["N", 0.3333, 1.0, 0.3572], ["N", 0.1667, 0.1667, 0.3572], ["N", 0.3333, 0.5, 0.3572], ["N", 0.5, 0.8333, 0.3572], ["N", 0.5, 0.3333, 0.3572], ["N", 0.6667, 0.6667, 0.3572], ["N", 0.8333, 1.0, 0.3572], ["N", 0.6667, 0.1667, 0.3572], ["N", 0.8333, 0.5, 0.3572], ["N", 0.0, 0.8333, 0.3572], ["N", 1.0, 0.3333, 0.3572], ["H", 0.3333, 1.0, 0.3358], ["H", 0.1667, 0.1667, 0.3358], ["H", 0.3333, 0.5, 0.3358], ["H", 0.5, 0.8333, 0.3358], ["H", 0.6667, 0.6667, 0.3358], ["H", 0.6667, 0.1667, 0.3358], ["H", 0.8333, 0.5, 0.3358], ["H", 0.0, 0.8333, 0.3358], ["H", 1.0, 0.3333, 0.3358], ["Ga", 0.9991, 0.5006, 0.0027], ["Ga", 0.1662, 0.8327, 0.0001], ["Ga", 0.0001, 0.0006, 0.9988], ["Ga", 0.1646, 0.3343, 0.0023], ["Ga", 0.3316, 0.6648, 0.0025], ["Ga", 0.3307, 0.1746, 0.9976], ["Ga", 0.4983, 0.5027, 0.0005], ["Ga", 0.665, 0.8352, 0.9985], ["Ga", 0.4936, 0.993, 0.9974], ["Ga", 0.6663, 0.3337, 0.0015], ["Ga", 0.8326, 0.6659, 0.0022], ["Ga", 0.8304, 0.1639, 0.999], ["N", 0.1646, 0.6665, 0.0149], ["N", 0.3334, 0.0068, 0.0113], ["N", 0.165, 0.1664, 0.0136], ["N", 0.3325, 0.5007, 0.0152], ["N", 0.4988, 0.8343, 0.0139], ["N", 0.4994, 0.3349, 0.0129], ["N", 0.6656, 0.6684, 0.0128], ["N", 0.8344, 0.9997, 0.013], ["N", 0.6601, 0.1617, 0.012], ["N", 0.8314, 0.4987, 0.0158], ["N", 0.0007, 0.834, 0.013], ["N", 0.996, 0.3312, 0.0134], ["Ga", 0.1665, 0.6669, 0.0551], ["Ga", 0.3344, 0.002, 0.0532], ["Ga", 0.1666, 0.1659, 0.0542], ["Ga", 0.3335, 0.5004, 0.0553], ["Ga", 0.5007, 0.8344, 0.0543], ["Ga", 0.4994, 0.3332, 0.0541], ["Ga", 0.6661, 0.6673, 0.0541], ["Ga", 0.8338, 0.9998, 0.0538], ["Ga", 0.6653, 0.1651, 0.0536], ["Ga", 0.833, 0.4998, 0.0556], ["Ga", 0.0007, 0.8341, 0.0542], ["Ga", 0.9991, 0.3324, 0.0545], ["N", 0.0, 0.5, 0.0679], ["N", 0.1667, 0.8333, 0.0679], ["N", 0.0, 0.0, 0.0679], ["N", 0.1667, 0.3333, 0.0679], ["N", 0.3333, 0.6667, 0.0679], ["N", 0.3333, 0.1667, 0.0679], ["N", 0.5, 0.5, 0.0679], ["N", 0.6667, 0.8333, 0.0679], ["N", 0.5, 0.0, 0.0679], ["N", 0.6667, 0.3333, 0.0679], ["N", 0.8333, 0.6667, 0.0679], ["N", 0.8333, 0.1667, 0.0679], ["Ga", 0.0, 0.5, 0.109], ["Ga", 0.1667, 0.8333, 0.109], ["Ga", 0.0, 0.0, 0.109], ["Ga", 0.1667, 0.3333, 0.109], ["Ga", 0.3333, 0.6667, 0.109], ["Ga", 0.3333, 0.1667, 0.109], ["Ga", 0.5, 0.5, 0.109], ["Ga", 0.6667, 0.8333, 0.109], ["Ga", 0.5, 0.0, 0.109], ["Ga", 0.6667, 0.3333, 0.109], ["Ga", 0.8333, 0.6667, 0.109], ["Ga", 0.8333, 0.1667, 0.109], ["N", 0.1667, 0.6667, 0.1224], ["N", 0.3333, 1.0, 0.1224], ["N", 0.1667, 0.1667, 0.1224], ["N", 0.3333, 0.5, 0.1224], ["N", 0.5, 0.8333, 0.1224], ["N", 0.5, 0.3333, 0.1224], ["N", 0.6667, 0.6667, 0.1224], ["N", 0.8333, 1.0, 0.1224], ["N", 0.6667, 0.1667, 0.1224], ["N", 0.8333, 0.5, 0.1224], ["N", 0.0, 0.8333, 0.1224], ["N", 1.0, 0.3333, 0.1224], ["Ga", 0.1667, 0.6667, 0.1634], ["Ga", 0.3333, 1.0, 0.1634], ["Ga", 0.1667, 0.1667, 0.1634], ["Ga", 0.3333, 0.5, 0.1634], ["Ga", 0.5, 0.8333, 0.1634], ["Ga", 0.5, 0.3333, 0.1634], ["Ga", 0.6667, 0.6667, 0.1634], ["Ga", 0.8333, 1.0, 0.1634], ["Ga", 0.6667, 0.1667, 0.1634], ["Ga", 0.8333, 0.5, 0.1634], ["Ga", 0.0, 0.8333, 0.1634], ["Ga", 1.0, 0.3333, 0.1634], ["N", 0.0, 0.5, 0.1769], ["N", 0.1667, 0.8333, 0.1769], ["N", 0.0, 0.0, 0.1769], ["N", 0.1667, 0.3333, 0.1769], ["N", 0.3333, 0.6667, 0.1769], ["N", 0.3333, 0.1667, 0.1769], ["N", 0.5, 0.5, 0.1769], ["N", 0.6667, 0.8333, 0.1769], ["N", 0.5, 0.0, 0.1769], ["N", 0.6667, 0.3333, 0.1769], ["N", 0.8333, 0.6667, 0.1769], ["N", 0.8333, 0.1667, 0.1769], ["Ga", 0.0, 0.5, 0.2179], ["Ga", 0.1667, 0.8333, 0.2179], ["Ga", 0.0, 0.0, 0.2179], ["Ga", 0.1667, 0.3333, 0.2179], ["Ga", 0.3333, 0.6667, 0.2179], ["Ga", 0.3333, 0.1667, 0.2179], ["Ga", 0.5, 0.5, 0.2179], ["Ga", 0.6667, 0.8333, 0.2179], ["Ga", 0.5, 0.0, 0.2179], ["Ga", 0.6667, 0.3333, 0.2179], ["Ga", 0.8333, 0.6667, 0.2179], ["Ga", 0.8333, 0.1667, 0.2179], ["N", 0.1667, 0.6667, 0.2313], ["N", 0.3333, 1.0, 0.2313], ["N", 0.1667, 0.1667, 0.2313], ["N", 0.3333, 0.5, 0.2313], ["N", 0.5, 0.8333, 0.2313], ["N", 0.5, 0.3333, 0.2313], ["N", 0.6667, 0.6667, 0.2313], ["N", 0.8333, 1.0, 0.2313], ["N", 0.6667, 0.1667, 0.2313], ["N", 0.8333, 0.5, 0.2313], ["N", 0.0, 0.8333, 0.2313], ["N", 1.0, 0.3333, 0.2313], ["H", 0.3333, 1.0, 0.2527], ["H", 0.1667, 0.1667, 0.2527], ["H", 0.3333, 0.5, 0.2527], ["H", 0.5, 0.8333, 0.2527], ["H", 0.6667, 0.6667, 0.2527], ["H", 0.6667, 0.1667, 0.2527], ["H", 0.8333, 0.5, 0.2527], ["H", 0.0, 0.8333, 0.2527], ["H", 1.0, 0.3333, 0.2527], ["O", 0.1007, 0.0483, 0.8561], ["O", 0.3069, 0.122, 0.7326], ["Hf", 0.5428, 0.0704, 0.8365], ["Hf", 0.0077, 0.5283, 0.7928], ["O", 0.1915, 0.3537, 0.9642], ["O", 0.2871, 0.9306, 0.7806], ["O", 0.6615, 0.8527, 0.9612], ["O", 0.3984, 0.2859, 0.8733], ["O", 0.8279, 0.6849, 0.6234], ["P", 0.8393, 0.5028, 0.955], ["O", 0.8991, 0.8483, 0.7597], ["O", 0.7288, 0.6532, 0.9082], ["O", 0.5994, 0.5083, 0.8519], ["O", 0.4544, 0.8481, 0.7671], ["O", 0.0444, 0.3935, 0.8124], ["P", 0.5521, 0.3667, 0.8649], ["O", 0.8388, 0.6347, 0.9642], ["O", 0.6847, 0.806, 0.6263], ["O", 0.3507, 0.0716, 0.8269], ["O", 0.3137, 0.3941, 0.9198], ["P", 0.3149, 0.7997, 0.9501], ["O", 0.5736, 0.3314, 0.7679], ["P", 0.771, 0.5538, 0.9005], ["O", 0.1266, 0.1257, 0.9152], ["O", 0.2887, 0.7588, 0.9198], ["O", 0.8347, 0.1305, 0.624], ["O", 0.8494, 0.5072, 0.9222], ["O", 0.7365, 0.6996, 0.6682], ["O", 0.7906, 0.3839, 0.7958], ["O", 0.9669, 0.3092, 0.6609], ["O", 0.9919, 0.5866, 0.8337], ["O", 0.1048, 0.9228, 0.8117], ["O", 0.6407, 0.8261, 0.797], ["P", 0.119, 0.6996, 0.6453], ["O", 0.7037, 0.1925, 0.6598], ["O", 0.2186, 0.6811, 0.7881], ["O", 0.4717, 0.6912, 0.8411], ["P", 0.8877, 0.7113, 0.7495], ["P", 0.2575, 0.1912, 0.7516], ["O", 0.6451, 0.4018, 0.8929], ["P", 0.2592, 0.0242, 0.8018], ["O", 0.3516, 0.6381, 0.627], ["P", 0.6645, 0.277, 0.7791], ["O", 0.1303, 0.2104, 0.6639], ["O", 0.9862, 0.2144, 0.866], ["O", 0.5982, 0.5628, 0.7994], ["Hf", 0.8999, 0.0171, 0.7406], ["O", 0.2726, 0.1553, 0.6292], ["Hf", 0.6546, 0.6998, 0.8303], ["O", 0.4551, 0.6875, 0.677], ["O", 0.7029, 0.3702, 0.963], ["O", 0.4594, 0.4925, 0.9625], ["Hf", 0.1999, 0.2406, 0.8816], ["O", 0.2445, 0.4327, 0.8715], ["O", 0.8948, 0.1967, 0.7253], ["Hf", 0.9236, 0.1996, 0.8204], ["Hf", 0.9349, 0.8132, 0.6848], ["Hf", 0.2494, 0.5487, 0.9018], ["O", 0.882, 0.5984, 0.8758], ["P", 0.5815, 0.8127, 0.7676], ["O", 0.5789, 0.1401, 0.7944], ["P", 0.0154, 0.9821, 0.9289], ["O", 0.2223, 0.4702, 0.6681], ["O", 0.9608, 0.7381, 0.7204], ["O", 0.6876, 0.9207, 0.7479], ["O", 0.1978, 0.8197, 0.9628], ["O", 0.0323, 0.0075, 0.9613], ["Hf", 0.7249, 0.0033, 0.9348], ["P", 0.5265, 0.7883, 0.8673], ["P", 0.8798, 0.263, 0.7518], ["O", 0.5582, 0.2434, 0.6246], ["O", 0.2668, 0.1454, 0.7853], ["P", 0.3249, 0.3645, 0.9513], ["O", 0.8803, 0.1702, 0.7763], ["O", 0.8766, 0.9805, 0.9212], ["O", 0.119, 0.6046, 0.8791], ["O", 0.1406, 0.3476, 0.6221], ["O", 0.1822, 0.8293, 0.6264], ["P", 0.832, 0.2459, 0.6406], ["O", 0.7895, 0.169, 0.9004], ["O", 0.8781, 0.8238, 0.8354], ["O", 0.1164, 0.9815, 0.668], ["O", 0.4492, 0.6986, 0.8928], ["O", 0.9553, 0.6597, 0.7704], ["O", 0.8961, 0.3817, 0.8688], ["O", 0.4578, 0.9393, 0.9575], ["O", 0.5655, 0.543, 0.6283], ["O", 0.9695, 0.4984, 0.9641], ["O", 0.738, 0.126, 0.8341], ["P", 0.5396, 0.1286, 0.6461], ["O", 0.341, 0.3511, 0.7547], ["P", 0.1182, 0.3365, 0.6528], ["O", 0.9853, 0.4162, 0.756], ["O", 0.2403, 0.706, 0.6646], ["P", 0.0106, 0.9626, 0.8317], ["O", 0.0137, 0.6961, 0.6655], ["O", 0.0667, 0.568, 0.6277], ["O", 0.0269, 0.8636, 0.9187], ["O", 0.5135, 0.6661, 0.7556], ["O", 0.1018, 0.1459, 0.7502], ["Hf", 0.545, 0.4995, 0.7626], ["P", 0.137, 0.0852, 0.6456], ["O", 0.0407, 0.3656, 0.9089], ["P", 0.698, 0.6811, 0.6371], ["O", 0.6812, 0.8308, 0.8667], ["P", 0.9825, 0.5463, 0.864], ["O", 0.4463, 0.1001, 0.6696], ["O", 0.9836, 0.0592, 0.8129], ["O", 0.7341, 0.6018, 0.7437], ["O", 0.3342, 0.2332, 0.9593], ["O", 0.8381, 0.3552, 0.6206], ["O", 0.7278, 0.2451, 0.7515], ["O", 0.3191, 0.6739, 0.9642], ["O", 0.5209, 0.0034, 0.6279], ["O", 0.4123, 0.8748, 0.8172], ["P", 0.9264, 0.2762, 0.8881], ["O", 0.0103, 0.0213, 0.6261], ["P", 0.3357, 0.6385, 0.6587], ["P", 0.3422, 0.8259, 0.7896], ["O", 0.9032, 0.9499, 0.7038], ["O", 0.8095, 0.1485, 0.9613], ["O", 0.5876, 0.2678, 0.8496], ["O", 0.5108, 0.92, 0.8666]]}, "definitions": "The barrier for holes is the channel's valence edge less the insulator's, and that for electrons is the insulator's conduction edge less the channel's. By our own rule, the glass's valence edge passes over one filled level for every 20 anions, which in oxides usually puts it 0.2 to 0.7 eV under the highest, and with nitrogen can put it further. Its conduction edge passes over up to as many empty levels that are spread over fewer than ten atoms.", "run_times": ["r²SCAN and HSE06 on the channel's crystal (4 atoms): 11 s on 16 vCPUs (Intel Xeon).", "melt, quench and vibrations of the glass with PET-MAD, 6 runs (107 atoms): 994 to 3,502 s each on 4 vCPUs (AMD EPYC, Intel Xeon).", "r²SCAN relaxation of the glass in the DFT code, 6 runs (107 atoms): 301 to 985 s each on 16 vCPUs (AMD EPYC, Intel Xeon).", "levels of the glass in the DFT code, once with HSE06 and twice with dielectric-dependent PBE0, 6 runs (107 atoms): 343 to 1,251 s each on 16 vCPUs (AMD EPYC, Intel Xeon).", "melt and quench of the insulator on the channel with PET-MAD, 10 runs (291 atoms): 804 to 2,392 s each on 16 vCPUs (AMD EPYC, Intel Xeon).", "r²SCAN relaxation of the stack in the DFT code, 10 runs (381 atoms): 483 to 1,028 s each on 16 vCPUs (AMD EPYC, Intel Xeon)."]}